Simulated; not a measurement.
{"formula": "Ti6Ni16Ge7", "space_group": "Fm-3m", "property": "electric field gradients and quadrupole couplings", "method": {"name": "r²SCAN", "program": "our DFT code", "known_error": "In our tests on 74 crystals, 83 quadrupole couplings of various elements lay typically 10% from the measured ones, and within 25% four times in five, though small ones can be far off."}, "notes": ["The gradients are for atoms at rest. Vzz is the tensor's principal value of largest size. A coupling is the size of eQVzz/h, for the isotope's tabulated quadrupole moment Q (Stone, IAEA, INDC(NDS)-0833, 2021). A site's number counts its element's sites in the structure's order."], "caution": "Some of these results are doubtful; see the notes after them.", "values": {"sites": {"Ti": {"Vzz_1e21_V_per_m2": 1.91, "asymmetry": 0.0, "Vzz_axis": "along ⟨100⟩", "isotope": "49Ti", "quadrupole_coupling_size_MHz": 11.4, "highest_NQR_line_MHz": 2.45}, "Ni1": {"Vzz_1e21_V_per_m2": -1.48, "asymmetry": 0.0, "isotope": "61Ni", "quadrupole_coupling_size_MHz": 5.81, "highest_NQR_line_MHz": 2.9}, "Ni2": {"Vzz_1e21_V_per_m2": 1.07, "asymmetry": 0.0, "isotope": "61Ni", "quadrupole_coupling_size_MHz": 4.18, "highest_NQR_line_MHz": 2.09}, "Ge1": {"Vzz_1e21_V_per_m2": 0.0}, "Ge2": {"Vzz_1e21_V_per_m2": -6.42, "asymmetry": 0.51, "isotope": "73Ge", "quadrupole_coupling_size_MHz": 30.4, "highest_NQR_line_MHz": 4.96}}}, "structure": {"cell": {"a": 11.29}, "sites": [["Ti", "24e", 0.2987, 0, 0], ["Ni", "32f", 0.1182, 0.1182, 0.1182], ["Ni", "32f", 0.3344, 0.3344, 0.3344], ["Ge", "4a", 0, 0, 0], ["Ge", "24d", 0, 0.25, 0.25]], "relaxed_in": "r²SCAN", "starting_structure": "a calculated one from the Materials Project"}, "ground_state": {"method": "r²SCAN", "program": "our DFT code", "energy_above_hull_meV_per_atom": 30, "magnetic_order": "none"}, "notes_on_the_results": {"notes": ["Among the atoms of Ti, Vzz lies along 3 different directions.", "The gradient at Ni1 and Ni2 is less sure than the known error says. In our repeats of gradients over 0.3 × 10²¹ V/m² that passed our other checks, our DFT code's and VASP's sizes differed by over a quarter at 17 of 48 sites of Ni and 12 of 44 of Ir, against 4% of all others.", "At Ni1, Ni2 and Ge2, a coarser mesh of k-points may change the gradient by up to a quarter, or by 0.04 × 10²¹ V/m² where it is small."]}, "run_times": {"this_property": ["Our DFT code, r²SCAN single point with electric field gradients (29 atoms, 7×7×7 k-mesh): 17 s on 16 vCPUs (AMD EPYC).", "Our DFT code, r²SCAN single point with electric field gradients (29 atoms, 6×6×6 k-mesh): 52 s on 4 vCPUs (AMD EPYC).", "Together these used 8.0 vCPU-minutes."]}}